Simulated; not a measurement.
{"formula": "C20H10CoN12", "space_group": "P-1", "property": "relaxed structure and formation energy", "method": {"name": "r²SCAN+rVV10", "program": "dft", "known_error": "On molecular and organic crystals with hydrogen in our tests, none with a Hubbard U, it put 14 formation energies 0.1 eV per atom below their measured enthalpies, and made volumes 5% too small, on average. Its competing phases and elements may have used any of our builds. Put on one zero, their energies agreed within 0.13 meV per atom in nine of ten, but about one magnetic run in fifty ended in another state."}, "notes": ["The hull is built from a list of measured and predicted phases of these elements, in the same method. Most of those were relaxed by a learned potential and then loosely by DFT, which in a few left the potential's cell as it was.", "In our tests the cohesive energies of 22 transition metals missed by 0.4 eV per atom on average, and a compound carries its elements' errors in proportion.", "The formation energy leaves out zero-point energy, which matters with so much hydrogen, and in our tests those of compounds rich in N–H bonds lay 0.06 to 0.19 eV per atom below their measured enthalpies.", "An organic compound can lie far above the hull and still keep, since its bonds change only over high barriers.", "The groups are judged by their atoms' distances, and leave out bonds to metals.", "A label such as C1 counts that element's sites, in the structure's order.", "The formation energy is relative to ferromagnetic fcc Co (lower in r²SCAN+rVV10 than its usual form), graphite, N₂ molecules and H₂ molecules.", "Our list of phases has no other structure of this formula, so none was compared.", "Its gap is called direct or indirect in the zone of the magnetic cell, which is twice as large as the crystal's primitive cell and folds its bands.", "Without a U, the gap in r²SCAN+rVV10 of a compound with moments on an open d shell can be several times too narrow.", "r²SCAN+rVV10 can choose the wrong magnetic order, or give one to a crystal that really has none."], "caution": "Some of these results are doubtful; see the notes after them.", "structure": {"cell": {"a": 7.148, "b": 7.852, "c": 9.207, "alpha": 75.11, "beta": 79.86, "gamma": 89.29}, "sites": [["Co", "1a", 0, 0, 0], ["C", "2i", 0.0591, 0.663, 0.7705], ["C", "2i", 0.1051, 0.5525, 0.6755], ["C", "2i", 0.1159, 0.8408, 0.7098], ["C", "2i", 0.2047, 0.6143, 0.5243], ["C", "2i", 0.2139, 0.9002, 0.5588], ["C", "2i", 0.261, 0.7892, 0.4623], ["C", "2i", 0.3136, 0.7219, 0.0957], ["C", "2i", 0.3507, 0.2741, 0.9229], ["C", "2i", 0.4601, 0.4523, 0.2061], ["C", "2i", 0.4762, 0.6312, 0.1289], ["N", "2i", 0.0987, 0.9841, 0.7705], ["N", "2i", 0.1784, 0.1227, 0.6673], ["N", "2i", 0.182, 0.8037, 0.0681], ["N", "2i", 0.2128, 0.1867, 0.9704], ["N", "2i", 0.2474, 0.0749, 0.5407], ["N", "2i", 0.4371, 0.3037, 0.2691], ["H", "2i", -0.0169, 0.6153, 0.8863], ["H", "2i", 0.0664, 0.4134, 0.717], ["H", "2i", 0.2372, 0.5204, 0.4561], ["H", "2i", 0.3185, 0.1657, 0.4453], ["H", "2i", 0.3375, 0.8383, 0.3467]], "relaxed_in": "r²SCAN+rVV10", "before_relaxation": {"source": "a measured one from the Crystallography Open Database", "space_group": "P-1", "cell": {"a": 7.287, "b": 7.962, "c": 9.583, "alpha": 75.64, "beta": 76.68, "gamma": 89.7}, "sites": [["Co", "1a", 0, 0, 0], ["C", "2i", 0.0719, 0.6682, 0.7726], ["C", "2i", 0.1145, 0.5629, 0.6782], ["C", "2i", 0.1224, 0.8458, 0.7123], ["C", "2i", 0.2058, 0.6287, 0.5274], ["C", "2i", 0.2128, 0.9075, 0.5638], ["C", "2i", 0.2561, 0.8002, 0.4669], ["C", "2i", 0.3099, 0.7285, 0.091], ["C", "2i", 0.3581, 0.2707, 0.9234], ["C", "2i", 0.4417, 0.4634, 0.2075], ["C", "2i", 0.4651, 0.6383, 0.1257], ["N", "2i", 0.1032, 0.985, 0.7747], ["N", "2i", 0.1752, 0.1255, 0.6724], ["N", "2i", 0.185, 0.807, 0.0628], ["N", "2i", 0.2182, 0.1897, 0.9652], ["N", "2i", 0.2408, 0.0807, 0.5467], ["N", "2i", 0.4156, 0.3219, 0.2747], ["H", "2i", 0.0123, 0.6244, 0.8721], ["H", "2i", 0.0826, 0.4446, 0.7142], ["H", "2i", 0.2324, 0.5521, 0.4671], ["H", "2i", 0.2945, 0.1524, 0.4642], ["H", "2i", 0.3157, 0.8432, 0.3673]]}}, "values": {"formation_energy_eV_per_atom": 0.188, "energy_above_hull_meV_per_atom": 325, "cohesive_energy_eV_per_atom": 5.39, "band_gap_eV": 1.36, "gap_is_direct": false, "least_direct_gap_eV": 1.38, "density_g_per_cm3": 1.61, "volume_Å3_per_atom": 11.43, "magnetic_order": "antiferromagnetic", "kind_of_order_is_decided_in_this_method": false, "net_moment_μB_per_formula_unit": 0.0, "covalent_groups_of_non_metals_per_formula_unit": {"C6H5N3": 2, "C4N3": 2}, "dimensions_of_bonding": 1, "is_polar": false, "nearest_neighbours_Å": {"N–H": 1.03, "C–H": 1.08, "C–N": 1.16, "N–N": 1.31, "C–C": 1.38, "Co–N": 2.05}, "neighbours": {"Co": "6 N (2 at 2.05, 2 at 2.06 and 2 at 2.14 Å) [CoN₆ octahedron]", "C1, C2, C4 and C6": "1 H at 1.08 Å and 2 C at 1.38 to 1.41 Å (C–C–C 116 to 122°)", "C3 and C5": "1 N at 1.36 to 1.38 Å and 2 C at 1.40 Å", "C7, C8 and C9": "1 N at 1.16 Å and 1 C at 1.39 to 1.40 Å (N–C–C 176 to 177°)", "C10": "3 C (2 at 1.39 and 1 at 1.40 Å)", "N1": "1 N at 1.31 Å, 1 C at 1.38 Å (N–N–C 109°) and 1 Co at 2.14 Å", "N2": "2 N at 1.31 and 1.33 Å (109° apart)", "N3 and N4": "1 C at 1.16 Å and 1 Co at 2.05 to 2.06 Å (C–N–Co 163 to 165°)", "N5": "1 H at 1.03 Å, 1 N at 1.33 Å and 1 C at 1.36 Å (N–N–C 111°)", "N6": "1 C at 1.16 Å", "H1, H2, H3 and H5": "1 C at 1.08 Å", "H4": "1 N at 1.03 Å, facing 1 N at 1.78 Å (N–H···N 173°)"}, "lowest_mixture_of_other_formulas": [{"formula": "C3H6N6", "space_group": "P2_1/c", "share_of_atoms": 0.581, "formation_energy_eV_per_atom": -0.23}, {"formula": "C", "share_of_atoms": 0.349}, {"formula": "N2", "space_group": "P4_2/mnm", "share_of_atoms": 0.046, "formation_energy_eV_per_atom": -0.047, "structure_is_from": "the Materials Project"}, {"formula": "Co", "share_of_atoms": 0.023}], "energy_above_that_mixture_meV_per_atom": 325}, "measured": ["Measured at 298 K: a = 7.287 Å, b = 7.962 Å, c = 9.583 Å, α = 75.64°, β = 76.68° and γ = 89.70° (Acta Crystallographica C, 2004; COD 2014058). The relaxed volume is 6.1% smaller. In the measured cell, the relaxed fractional coordinates put every atom but H within 0.22 Å of its measured place, and every H within 0.30 Å. A measured place of H is often rough, above all where it was found with X-rays, which hardly see H and put it too near the atom that it is bonded to.", "Measured: volume 12.17 Å³/atom (298 K, diffraction)."], "notes_on_the_results": {"notes": ["DFT reaches this structure both by itself and after a learned potential has taken the relaxation's first steps. No distortion of lower symmetry was looked for, except any that an order of spins or orbitals brings, so the crystal may be unstable against one.", "Its volume ends 6% smaller than in the measured structure from which it began. The calculation leaves out thermal and zero-point expansion.", "The strongest bonds, judged by their lengths, form chains, and the shortest contact between those is N–H at 1.78 Å. Between atoms other than H it is N–N at 2.81 Å.", "With one of its ions in another spin state, the crystal lies lower than in the state to which the values belong."]}, "run_times": {"relaxation_and_ground_state": ["The learned potential PET-OMat, first guess at the structure, which DFT may not use (43 atoms): 20 s on 4 vCPUs (Intel Xeon).", "r²SCAN+rVV10 single point, 15 runs: from 10 s (43 atoms, 24 k-points, light settings) to 24 s (86 atoms, 16 k-points, spin-polarised, light settings) on 16 vCPUs (AMD EPYC), summing to 4.5 min.", "r²SCAN+rVV10 relaxation, 6 runs (spin-polarised): from 31 s (43 atoms, 18 k-points, 10 steps) to 1.9 min (43 atoms, 36 k-points, 16 steps) on 16 vCPUs (AMD EPYC), summing to 6.0 min.", "r²SCAN+rVV10 single point with band energies, 2 runs (86 atoms, 48 k-points, spin-polarised): 93 s (bands at 14 k-points) and 1.8 min (bands at 38 k-points) on 16 vCPUs (AMD EPYC).", "r²SCAN+rVV10 single point, 2 runs (43 atoms, 96 k-points, spin-polarised): 43 to 46 s each on 16 vCPUs (AMD EPYC).", "r²SCAN+rVV10 relaxation, 2 runs (43 atoms, spin-polarised): 40 s (96 k-points, 2 steps) and 78 s (24 k-points, 15 steps) on 16 vCPUs (AMD EPYC).", "Together these used 4.7 vCPU-hours."]}}